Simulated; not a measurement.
{"formula": "Nb2MnIr5", "space_group": "Amm2", "property": "magnetic ground state among collinear orders", "method": {"name": "r²SCAN", "program": "dft", "known_error": "On metals of V to Ni other than oxides and halides in our tests, it told rightly whether a magnet has a net moment or is an antiferromagnet in 82 of 96, made strong magnets' net moments 14% too large on average, and gave moments to 13 of 22 that have no magnetic order. Its competing phases and elements may have used any of our builds. Put on one zero, their energies agreed within 0.13 meV per atom in nine of ten, but about one magnetic run in fifty ended in another state."}, "notes": ["The moments are spins alone, and a site's is that within a sphere whose radius is about 0.4 of its atom's shortest bond.", "A label such as Nb1 counts that element's sites, in the structure's order.", "The values with spin–orbit coupling rest on a further run, with no atom moved and the spins started along c. All the others leave it out.", "Plain r²SCAN's moments in the antiferromagnetic metals that we tested were about right where the measured ones are large, but 1 to 2 μB too high where those are about 2 μB or less. Plain r²SCAN also gives moments, small or large, to many metals that have no magnetic order."], "caution": "Some of these results are doubtful; see the notes after them.", "values": {"magnetic_order": "antiferromagnetic", "kind_of_order_is_decided_in_this_method": true, "net_moment_μB_per_formula_unit": 0.0, "site_moments_μB": {"Nb1": [0.05, -0.05], "Mn": [3.47, -3.47], "Ir2": [0.07, -0.07]}, "with_spin_orbit": {"sizes_of_spin_moments_μB": {"Mn": 3.47}}, "without_it_on_the_same_k_points": {"sizes_of_spin_moments_μB": {"Mn": 3.48}}, "list_of_orders": [{"order": "the ground state's order (spins opposed in all of the Mn–Mn pairs at 4.45 Å and all at 5.53 Å)", "energy_meV_per_magnetic_atom": -79}, {"order": "spins opposed in none of the Mn–Mn pairs at 4.45 Å and all at 5.53 Å", "energy_meV_per_magnetic_atom": -64}, {"order": "spins opposed in half of the Mn–Mn pairs at 4.45 Å and all at 5.53 Å", "energy_meV_per_magnetic_atom": -64}, {"order": "spins opposed in all of the Mn–Mn pairs at 4.45 Å and half at 5.53 Å", "energy_meV_per_magnetic_atom": -34}, {"order": "parallel spins", "energy_meV_per_magnetic_atom": 0}]}, "structure": {"cell": {"a": 4.456, "b": 5.581, "c": 9.536}, "sites": [["Nb", "2a", 0, 0, 0], ["Nb", "2b", 0.5, 0, 0.3291], ["Mn", "2a", 0, 0, 0.5119], ["Ir", "2b", 0.5, 0, 0.8282], ["Ir", "4d", 0, 0.2451, 0.7517], ["Ir", "4e", 0.5, 0.2441, 0.5793]], "relaxed_in": "r²SCAN", "starting_structure": "a calculated one from the Open Quantum Materials Database"}, "ground_state": {"method": "r²SCAN", "program": "dft", "energy_above_hull_meV_per_atom": 7}, "notes_on_the_results": {"notes": ["By their coarse meshes of k-points, the list's energies can be several meV off.", "Spins are opposed in all of the Mn–Mn pairs at 4.46 Å and in all at 5.52 Å. The spins form alternating (102) layers, 3.3 Å apart.", "This is the lowest state found from seven collinear starts. The list's distances and energies, per Mn, are from rougher runs with fewer k-points, on the structure relaxed from parallel spins. With the two compared states relaxed and with the full k-points, this state lies 83 meV per Mn below parallel spins. The list leaves out further states, from −32 up."]}}